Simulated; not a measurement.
{"formula": "La5Cu2Sb", "space_group": "I4/mcm", "property": "Mössbauer parameters", "of": {"nucleus": "121Sb"}, "method": {"name": "r²SCAN", "program": "dft", "known_error": "In our tests its isomer shifts missed 16 measured ones by 0.5 mm/s on average, and its quadrupole couplings missed 83 measured ones of various elements, three of them Sb's, by 10% in the median."}, "notes": ["The parameters are for atoms at rest. Velocities are for the γ ray of 37.13 keV. The coupling is eQVzz, for the ground level's tabulated quadrupole moment Q of −543 mb (Stone, IAEA, INDC(NDS)-0833, 2021).", "The hyperfine field rests on the calculated magnetic order, leaves out its orbital and dipolar parts, and isn't given as a value. At Sb in Pd₂MnSb it was 15% too large (Phys. Rev. C 13, OSTI 7362589).", "The isomer shift is against InSb, from the density at the nucleus by a straight line that is fitted to the measured shifts of 16 sites. In our tests that line put InSb itself at +0.47 mm/s, and not at zero. How well it ranks similar crystals hasn't been tested.", "Spin–orbit coupling is left out, which can move the gradients at and beside Sb. In our tests it moved some heavy elements' by next to nothing, and Bi's in Bi₂Se₃ by over half.", "The gradients are those of the magnetic state, whose order, uneven filling of the orbitals or slight distortion can give a site a gradient or an asymmetry that the structure's symmetry forbids."], "caution": "The crystal's structure or ground state is in some doubt; see the notes after the results.", "structure": {"cell": {"a": 8.401, "c": 13.328}, "sites": [["La", "4c", 0, 0, 0], ["La", "16l", 0.1536, 0.6536, 0.1413], ["Cu", "8h", 0.3661, 0.8661, 0], ["Sb", "4a", 0, 0, 0.25]], "relaxed_in": "r²SCAN", "starting_structure": "a calculated one from the Alexandria database"}, "values": {"sites": {"Sb": {"isomer_shift_mm_per_s": 1.38, "quadrupole_coupling_mm_per_s": 3.84, "Vzz_1e21_V_per_m2": -8.76, "asymmetry": 0, "Vzz_axis": "along c (towards a neighbouring La)", "contact_hyperfine_field_T": null}}}, "ground_state": {"method": "r²SCAN", "program": "dft", "energy_above_hull_meV_per_atom": 44, "magnetic_order": "ferromagnetic", "kind_of_order_is_decided_in_this_method": false}, "notes_on_the_results": {"notes": ["At Sb the calculation gives a contact hyperfine field of +2.2 T, counted as positive along the crystal's net spin moment.", "By Löwdin's projections, Sb's valence shell holds 1.53 s and 3.80 p electrons, of which the p orbital along the axis of Vzz holds 1.30 electrons, and the two across it 1.25 each on average. These counts move charge from anions to cations, so they compare only between sites with like neighbours, and to about 0.03 electron. In our tests an imbalance of under 0.2 electron followed the gradient poorly. In a few test crystals an s electron was worth about −19 mm/s of shift, and a p electron +1.", "The remaining notes are on the crystal's structure and ground state.", "The magnetic order is undecided, since a rougher run with opposed spins, which are slight within the atomic spheres, ended near or below parallel spins and wasn't followed up. DFT often gives a metal weak moments that the real one lacks, so this one's may not be real."]}, "run_times": {"this_property": ["r²SCAN single point with electric field gradients, 2 runs (16 atoms, spin-polarised): 2.0 min (200 k-points) and 10 min (432 k-points) on 16 vCPUs.", "r²SCAN single point, 2 runs (16 atoms, 200 k-points, spin-polarised): 93 s to 2.3 min each on 16 vCPUs.", "Together these used 4.3 vCPU-hours."]}}